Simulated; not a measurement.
{"formula": "LaCuO3", "space_group": "P2_1/c", "property": "electric field gradients and quadrupole couplings", "method": {"name": "r²SCAN", "program": "dft", "known_error": "In our tests on 74 crystals, 83 quadrupole couplings of various elements lay typically 10% from the measured ones, and within 25% four times in five, though small ones can be far off."}, "notes": ["The gradients are for atoms at rest. Vzz is the tensor's principal value of largest size. A coupling is the size of eQVzz/h, for the isotope's tabulated quadrupole moment Q (Stone, IAEA, INDC(NDS)-0833, 2021). A site's number counts its element's sites in the structure's order.", "The remaining notes are on the crystal's structure and ground state.", "In our tests on oxides and fluorides of Cu or Ag that is beyond divalent, the gap in r²SCAN was typically 45 to 65% narrower than HSE06's, which may itself be too wide."], "values": {"sites": {"La": {"Vzz_1e21_V_per_m2": -18.2, "asymmetry": 0.44, "isotope": "139La", "quadrupole_coupling_size_MHz": 90.8, "highest_NQR_line_MHz": 19.1}, "Cu": {"Vzz_1e21_V_per_m2": -14.9, "asymmetry": 0.04, "Vzz_axis": "at 88° to its shortest bond (to O)", "isotope": "63Cu", "quadrupole_coupling_size_MHz": 79.0, "highest_NQR_line_MHz": 39.5}, "O1": {"Vzz_1e21_V_per_m2": 10.4, "asymmetry": 0.3, "isotope": "17O", "quadrupole_coupling_size_MHz": 6.44, "highest_NQR_line_MHz": 1.9}, "O2": {"Vzz_1e21_V_per_m2": -9.05, "asymmetry": 0.12, "isotope": "17O", "quadrupole_coupling_size_MHz": 5.61, "highest_NQR_line_MHz": 1.68}, "O3": {"Vzz_1e21_V_per_m2": 12.5, "asymmetry": 0.1, "isotope": "17O", "quadrupole_coupling_size_MHz": 7.76, "highest_NQR_line_MHz": 2.32}}}, "structure": {"cell": {"a": 7.138, "b": 4.978, "c": 9.357, "beta": 115.57}, "sites": [["La", "4e", 0.2179, 0.2389, 0.1317], ["Cu", "4e", 0.4098, 0.7199, 0.0313], ["O", "4e", 0.1491, 0.7231, 0.5166], ["O", "4e", 0.3218, 0.0983, 0.4197], ["O", "4e", 0.4794, 0.0011, 0.8344]], "relaxed_in": "r²SCAN", "starting_structure": "a calculated one from the Alexandria database"}, "ground_state": {"method": "r²SCAN", "program": "dft", "energy_above_hull_meV_per_atom": 130, "magnetic_order": "none"}, "notes_on_the_results": {"notes": ["Among the atoms of Cu, Vzz lies along 2 different directions.", "By Löwdin's projections, Cu's d orbitals hold 9.15 electrons, and dxy + dx²−y² − (dxz + dyz)/2 − dz² is −0.69, with z along the axis of Vzz. These counts move charge from anions to cations, so they compare only between sites with like neighbours, and to about 0.03 electron. A positive imbalance makes Vzz more positive, but uneven p orbitals, which aren't counted, often outweigh it.", "The remaining notes are on the crystal's structure and ground state.", "The crystal lies 130 meV per atom above another structure of this formula, a measured one (COD 1551940) in space group R-3c."]}, "run_times": {"this_property": ["r²SCAN single point with electric field gradients (20 atoms, 120 k-points): 13 s on 16 vCPUs (Intel Xeon).", "r²SCAN single point (20 atoms, 120 k-points): 26 s on 16 vCPUs (Intel Xeon).", "Together these used 10 vCPU-minutes."]}}